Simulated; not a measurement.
{"formula": "BaSrPdO3", "space_group": "C2/m", "property": "dielectric response", "method": {"name": "r²SCAN perturbation theory, at 0 K", "program": "dft", "known_error": "In our tests against measurements, in r²SCAN, electronic permittivities over 5, in transition metals' compounds, were typically 16% too high (12 crystals), and static ones under 20 in those compounds were 13% off (10, mostly measured at room temperature)."}, "notes": ["In our tests on crystals that have gaps under 1.5 eV and no Pb or Bi, the electronic permittivity was up to 40% off.", "The indices and the reflectance, at normal incidence, hold well below the gap and above the vibrations, and the polarisability is by Clausius and Mossotti's relation. A single permittivity is a mean over directions, and the single index and the reflectance follow from the mean electronic permittivity. The principal indices are listed lowest first, and the birefringence is their spread.", "Tensors have x along a and y in the plane of a and b, and a Born tensor is that of the atom at its site's listed position, with a row for each direction of the field. An element's sites are numbered in the structure's order.", "The listed frequencies are harmonic, at Γ and transverse, with each degenerate set given once. Stability away from Γ wasn't calculated."], "caution": "Some of these results are doubtful; see the notes after them.", "structure": {"cell": {"a": 13.551, "b": 4.036, "c": 7.42, "beta": 105.82}, "sites": [["Ba", "4i", 0.1448, 0, 0.0749], ["Sr", "4i", 0.1473, 0, 0.5712], ["Pd", "4i", 0.4994, 0, 0.7402], ["O", "4i", 0.0005, 0, 0.7221], ["O", "4i", 0.3412, 0, 0.6598], ["O", "4i", 0.3433, 0, 0.1838]], "relaxed_in": "r²SCAN", "starting_structure": "a calculated one from the Alexandria database"}, "values": {"static_permittivity": 14.8, "electronic_permittivity": 5.33, "ionic_permittivity": 9.43, "refractive_index": 2.31, "principal_refractive_indices": [2.114, 2.326, 2.474], "birefringence": 0.36, "reflectance_below_the_gap": 0.157, "electronic_polarisability_Å3_per_formula_unit": 13.8, "static_permittivity_tensor": [[14.2, 0, -0.1], [0, 15.8, 0], [-0.1, 0, 14.3]], "electronic_permittivity_tensor": [[5.34, 0, 0.24], [0, 6.12, 0], [0.24, 0, 4.54]], "born_charges_e": [{"site": "Ba", "mean": 2.8, "tensor": [[2.97, 0, -0.03], [0, 2.58, 0], [0, 0, 2.85]]}, {"site": "Sr", "mean": 2.63, "tensor": [[2.76, 0, 0.05], [0, 2.37, 0], [0.04, 0, 2.77]]}, {"site": "Pd", "mean": 1.56, "tensor": [[2.15, 0, 0.79], [0, 2.96, 0], [0.8, 0, -0.44]]}, {"site": "O1", "mean": -2.41, "tensor": [[-1.44, 0, -0.01], [0, -4.39, 0], [-0.01, 0, -1.4]]}, {"site": "O2", "mean": -2.28, "tensor": [[-3.13, 0, -0.35], [0, -1.79, 0], [-0.44, 0, -1.92]]}, {"site": "O3", "mean": -2.3, "tensor": [[-3.31, 0, -0.46], [0, -1.73, 0], [-0.39, 0, -1.86]]}], "infrared_active_frequencies_cm-1": [89, 92, 112, 130, 165, 174, 215, 247, 257, 285, 307, 314, 440, 506, 568], "permittivity_that_each_adds": [0.08, 1.46, 0.25, 2.02, 0.72, 0.35, 0.24, 1.29, 0.78, 0.0, 0.01, 0.44, 1.08, 0.02, 0.69], "other_optical_frequencies_cm-1": [81, 86, 94, 106, 109, 114, 125, 173, 178, 186, 219, 245, 261, 339, 341, 472, 515, 564], "highest_polar_longitudinal_frequency_cm-1": 667}, "ground_state": {"method": "r²SCAN", "program": "dft", "energy_above_hull_meV_per_atom": 3, "magnetic_order": "none"}, "notes_on_the_results": {"notes": ["The k-mesh may be coarse for the vibrations. It wasn't refined further, since a small error in their forces would change the static permittivity by under 4%.", "The least direct gap is only 0.95 eV in r²SCAN, whose gaps are usually too narrow, so the electronic permittivity and the figures that grow with it may be too large. In our tests r²SCAN's ε∞ was 7% above measurement in GaAs, but 29% in Cu₂O, whose band edge has d states.", "Of the 9.43 that the ions add to the mean permittivity, 2.02 comes from the vibration at 130 cm⁻¹ (kinetic energy 45% Pd, 33% Sr, 12% O and 11% Ba), 1.46 from that at 92 cm⁻¹ (53% Pd, 21% O, 15% Sr and 11% Ba) and 1.29 from that at 247 cm⁻¹ (85% O and 11% Pd). The polar vibrations' mean frequency, weighted by what each adds and taken over inverse squares, is 153 cm⁻¹.", "The lowest optical vibration's kinetic energy is 88% Ba and 11% Sr, and the highest one's 86% O and 14% Pd.", "The structure's symmetry forbids piezoelectricity.", "The remaining notes are on the crystal's structure and ground state.", "In our tests on compounds of Rh, Ir, Pd, Pt or Au with oxygen or a halogen, so narrow a gap in r²SCAN was typically 45 to 65% narrower than HSE06's, which may itself be too wide."]}, "run_times": {"this_property": ["r²SCAN DFPT Γ-point phonons, permittivity and Born charges with their ground state (12 atoms, 120 k-points, further k-points of its own for the field's response): 2.4 min on 16 vCPUs (AMD EPYC)."]}}